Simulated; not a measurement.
{"formula": "EuGeRuO6", "space_group": "P312", "property": "magnetic ordering temperature, exchange couplings and magnons", "method": {"name": "r²SCAN+U (U = 5.4 eV on Eu) linear response, with a classical Monte Carlo", "program": "The DFT code and UppASD 6.0.2", "known_error": "Our tests had too few crystals with such spins to give its error."}, "notes": ["These values belong to the calculated collinear order, which may well not be the real one, and another order would have others.", "The spins are turned slightly, with all the electrons free to relax, and the energy is mapped on E = −Σ J e·e over pairs of unit vectors, so a positive J favours parallel spins.", "The response is on a k-mesh of 48 points, with 372 empty bands and a smearing of 0.05 eV.", "The Curie–Weiss temperature is much rougher than an ordering temperature, and can have the wrong sign where couplings compete.", "With a U the couplings and magnons may still be too strong. Classical spins order too low, which can hide that in the temperature.", "The remaining notes are on the crystal's structure and ground state.", "r²SCAN puts Eu's filled 4f levels too high, which narrows the gap of a compound of divalent Eu or closes it, and its volume can be 5% too small. It also binds trivalent Eu too weakly, by about 0.6 eV for each Eu atom beyond its usual error, in our test against measurement.", "Beside the open 4f shell of trivalent Ce, Eu or Yb, the gap in r²SCAN usually opens at the 4f levels, and was 4 to 8 times too narrow in our tests on five oxides.", "r²SCAN can choose the wrong magnetic order, or give one to a crystal that really has none."], "caution": "Some of these results are doubtful; see the notes after them.", "structure": {"cell": {"a": 5.053, "c": 5.011}, "sites": [["Eu", "1a", 0, 0, 0], ["Ge", "1d", "1/3", "2/3", 0.5], ["Ru", "1f", "2/3", "1/3", 0.5], ["O", "6l", 0.0072, 0.3724, 0.7105]], "relaxed_in": "r²SCAN", "starting_structure": "a calculated one, made by putting other elements into a structure from the Materials Project or the Crystallography Open Database and relaxing it with the learned potential PET-OMat"}, "values": {"neel_temperature_K": null}, "ground_state": {"method": "r²SCAN", "program": "dft", "energy_above_hull_meV_per_atom": 0, "magnetic_order": "antiferromagnetic"}, "notes_on_the_results": {"notes": ["None of the figures below is given as a value, since its Eu has the moment of the trivalent ion, whose real orbital moment cancels its spin, so that the real crystal may lack the model's spins on Eu.", "In this calculation it is an insulator. Its spins are Eu 6.01 and Ru 2.89 μB, with what they induce around them. The moment on O (0.13 μB) counts as induced, and not as a spin.", "The chief couplings in meV, each with the first atom's number of such neighbours and how their spins lie: Eu–Ru +0.09 to +3.14 (6 at 3.85 Å, 42% opposed); Ru–Ru −1.47 to −1.00 (2 at 5.01 Å, half opposed), −5.69 (6 at 5.05 Å, 67% opposed), −0.76 to +0.05 (12 at 7.12 Å, half opposed).", "All of one atom's couplings add up to: Eu +5.96, Ru +16.5 meV. In such a sum each counts as positive where it favours this order. The model fades them out between 7 and 14 Å, and each sum is of the faded ones, though the chief couplings are given whole. Pairs that the crystal's symmetry relates have different couplings in this order, which no Heisenberg model on a rigid lattice would give. One cause may be that the order strains the cell, so that the pairs' lengths differ from those listed by up to 0.02 Å. The couplings are therefore averaged, and then add up to: Eu +1.81, Ru +10.5 meV. In the model, parallel spins lie 7.7 meV per spin above this order, with the structure held.", "Cooled in UppASD, the model ends in a spiral or canted state, 2.4 meV per spin below this order. That gain is 44.1% of the cooled state's energy. In that state the Ru–Ru pairs at 5.05 Å that are parallel in this order have a mean cosine of −0.47, and the Ru–Ru pairs at 5.05 Å that are opposed in this order have a mean cosine of −0.44. That is for the averaged couplings. With those that were calculated, a small turn lowers this order's energy markedly, so a canted state or another order may lie lower.", "In a classical Monte Carlo (UppASD) the cooled state orders at 34 K, against 78 K in mean field. That state isn't the collinear order that was calculated. Couplings from small turns may not hold so far from the calculated order, so they suggest only that turning some spins would lower it. The Curie–Weiss temperature is +3.4 K for these classical spins.", "In our tests this response put near neighbours' couplings up to about 4 meV too far in favour of the order that it started from. With couplings as weak as these, that can decide whether the order is stable, and raise its temperature and its magnons' energies and speeds.", "With the same couplings, quantum spins that all had one S would have mean-field and Curie–Weiss temperatures (S + 1)/S times as large as these classical ones. But the model's moments differ in size, and if the real spins do too, no such factor holds.", "The remaining notes are on the crystal's structure and ground state.", "Its Eu has a moment of about 6 μB, which marks it as trivalent, or nearly so. The real trivalent ion has no moment in its ground state, since its orbital moment, which is left out here, cancels its spin. r²SCAN also puts its one empty majority-spin 4f level at or just above the Fermi level, which closes any real gap or makes it far too narrow.", "In its magnetic order, a distortion strains the crystal by up to 0.4% and shifts atoms by up to 0.02 Å, which is averaged out in the structure that is given.", "The ground state leaves out spin–orbit coupling, which is strong on Ru, and can change or remove the moments, and with them the order and any gap."]}, "run_times": {"this_property": ["r²SCAN+U single point (36 atoms, 40 k-points, spin-polarised, light settings): 63 s on 16 vCPUs (Intel Xeon).", "r²SCAN+U single point with exchange couplings, with its SCF unconverged (36 atoms, 48 k-points, spin-polarised): 3.6 min on 32 vCPUs (AMD EPYC).", "r²SCAN+U single point with exchange couplings (36 atoms, 48 k-points, spin-polarised): 23 min on 32 vCPUs (AMD EPYC).", "UppASD, classical Heisenberg Monte Carlo temperature scan with the model's ground state (8 spins and 808 couplings per cell, supercells of some thousands of spins): 40 s on 16 vCPUs (AMD EPYC).", "Together these used 14 vCPU-hours."]}}